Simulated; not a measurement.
{"formula": "AlVO4", "space_group": "I-4", "property": "point defect", "of": {"defect": "Al vacancy"}, "method": {"name": "r²SCAN supercell at one k-point, searched from several starting structures in PBEsol, corrected for its size, and set against HSE06's band edges", "program": "VASP 6.6.1, with our DFT code for the band edges and the permittivity, and pydefect 0.10.1 for the correction"}, "notes": ["Charges from +3 to −3 were calculated, in a supercell of 48 atoms whose images lie 11.1 Å apart. There, at one mean-value k-point, away from Γ, VASP relaxed 42 defect structures with PBEsol, and then, with r²SCAN, the best at each charge that the defect held. A relaxation stops, often at its first step in the second functional, once it is predicted to gain under 4 meV more in the first or 8 meV in the second, and that gain is counted. One that runs out of steps may have up to 50 meV left. The size correction (after Kumagai and Oba) uses a static permittivity of 4.4 to 4.5 by axis.", "Each charge's spin was chosen at a k-point that splits degenerate levels, and in PBEsol unless another came close there, so a higher one may be the true one. Only the nearest neighbours are listed, so longer bonds may be left out.", "The remaining notes are on the crystal's structure and ground state.", "In our tests on thirteen oxides of pentavalent V, the gap in r²SCAN was from 13% narrower than the measured one to 30% wider, and more often wider."], "caution": "Some of these results are doubtful; see the notes after them.", "structure": {"cell": {"a": 5.547, "c": 7.937}, "sites": [["Al", "2a", 0, 0, 0], ["V", "2c", 0, 0.5, 0.25], ["O", "8g", 0.0438, 0.2536, 0.1267]], "relaxed_in": "r²SCAN", "starting_structure": "a calculated one from the Open Quantum Materials Database"}, "values": {"stable_charges": null, "transition_levels": null, "formation_energy_with_fermi_level_at_valence_band_top_eV": null, "formation_energy_with_fermi_level_in_mid_gap_eV": null}, "ground_state": {"method": "r²SCAN", "program": "our DFT code", "energy_above_hull_meV_per_atom": 40, "magnetic_order": "none"}, "notes_on_the_results": {"notes": ["The band edges are HSE06's, by our DFT code, 5.0 eV apart. Aligned by the mean electrostatic potential, HSE06's valence-band top lies 0.74 eV below r²SCAN's, and its conduction-band bottom 0.50 eV above r²SCAN's, whose gap is 3.78 eV with the supercell's settings. Unless it is said below, a deep level stays put while those edges move, so its depth changes by that edge's shift.", "The defect's levels aren't settled, since at a charge of +3, −2 and −3 the whole cell rearranged. Started from the same rearrangement, the perfect supercell gains nothing that matters in PBEsol, so the rearrangement is the defect's own, and reaches too far for this cell.", "The study goes on without counting those runs of the defect, so none of the numbers below is settled. That leaves no calculated state at a charge of −2 and −3, though one there may be stable. It may lie far lower, so any formation energy below may be far too high, and any charge beyond those that were calculated is a guess. As the Fermi level rises through the gap, the defect's charge goes from +2 to +1, then 0, then −1. (+2/+1) lies 0.07 eV above the valence-band top and 4.95 eV below the conduction-band bottom. (+1/0) isn't settled: it comes out 0.69 eV above the valence-band top and 4.33 eV below the conduction-band bottom, but would move towards the trapped hole's level by as much as that one is too deep. The crossing (+1/−1) doesn't depend on that, and lies 1.65 eV above the valence-band top. (0/−1) lies 2.61 eV above the valence-band top and 2.41 eV below the conduction-band bottom: its hole traps itself on a pair of O that were 2.74 Å apart. That comes from the closed shell's own orbital, counted from the band edge, which avoids the self-interaction that spreads such a carrier. This level moves with that edge, so HSE06's shift is no part of its depth.", "At a charge of −1, its 4 nearest O (at first 1.75 Å away) move by up to 0.6 Å outwards and 0.5 Å inwards, and two O have formed a bond of 1.39 Å. At a charge of +1, with two unpaired electrons and 77% of the atoms' spin on six O, one O atom nearby moves 1.0 Å, and then has 1 O at 1.33 Å, while 6 other O atoms move 0.5 to 0.9 Å. At a charge of +2, with one unpaired electron and 73% of the atoms' spin on four O, one O atom nearby moves 1.0 Å, and then has 1 O at 1.32 Å, while 6 other O atoms move 0.5 to 1.0 Å. At a charge of 0 the defect has the trapped hole. It is shared by two O, which close from 2.74 to 2.58 Å and hold 59% and 26% of its orbital.", "Formation energy, not settled: 6.35 eV with the Fermi level in mid-gap (5.60 eV at the valence-band top and 3.94 eV at the conduction-band bottom), under the conditions of growth that favour the defect most, with a chemical potential, counted from the element at 0 K, of −6.62 eV for Al, in equilibrium with O₂ gas at 1000 K and 1 bar and solid Al₂O₃ from the Materials Project. Under the conditions that favour it least, it costs 0.46 eV more. These energies put the crystal 6 meV per atom above its competing phases of other formulas, which is within the functional's error, so it is taken as level with them, which narrows the chemical potentials' range or fixes them.", "At a charge of 0 the defect can capture an electron from the conduction-band bottom, which frees 2.41 eV. Its luminescence isn't settled, since its levels aren't, so these numbers are only for information. The atoms then move, by 2.4 amu^½ Å in mass-weighted distance, and give 0.97 eV to phonons, so the emission peaks at 1.43 eV. Of that relaxation, 0.37 eV is the correction for the cell's size, mostly for the ions' polarisation beyond it. The motion and its forces are only those within the cell. By the forces that set off that motion, the phonons' mean energy is 101 meV, and so the Huang–Rhys factor is 9.6. That makes the band 0.74 eV wide at half its height in the cold, and 0.75 eV at 300 K. The two states' parabolas cross 0.53 eV up, which is the classical barrier to capture without light. Any error in HSE06's gap passes into these energies.", "At a charge of +3, +2, +1, 0, −1, −2 and −3 at least one starting structure didn't settle, or rearranged the whole cell, and is left out. At a charge of −1 or above, the vacancy's holes can bond the anions around it in many ways. So further starting structures brought those anions together, or moved one towards the empty site. The most promising new structures, if any, were also relaxed in r²SCAN, and count where it finds them clearly lower. A still lower one isn't ruled out. That near the valence-band top, and at so high a charge, (+2/+1) may not lie in the gap at all, given the error of the correction for the cell's size.", "These further numbers aren't settled. States at a charge of +3, −2 and −3 aren't counted, since the whole cell rearranged. If they are counted, then by r²SCAN's own states, at +3, +2, +1, 0, −1, −2 and −3, without the trapped one, (−1/−2) lies 2.10 eV below the conduction-band bottom, (−2/−3) lies 1.75 eV below the conduction-band bottom and the uncounted state at a charge of +3 misses being stable by 2.77 eV. A carrier in a wide orbital is counted from its band edge there, and moves with it from r²SCAN to HSE06. The energy of so spread a hole depends on the cell. At its one k-point, the perfect crystal's highest filled level lies 0.07 eV below the valence-band top.", "The remaining notes are on the crystal's structure and ground state.", "The crystal's relaxation moved far from the starting structure.", "The crystal lies 40 meV per atom above another structure of this formula, one from the Materials Project in space group P-1."], "on_the_method": {"known_error": "This sort of defect wasn't checked systematically, but donors' levels deeper than 0.1 eV were 0.4 eV from measured ones on average, and anion vacancies' 0.6 eV; formation energies were 0.5 eV off for Schottky and Frenkel pairs, nearly all in halides, and a like calculation of neutral oxygen vacancies was 0.8 eV off."}}, "run_times": {"this_property": ["Our DFT code, r²SCAN single point (6 atoms, 4×4×4 k-mesh): 5 s on 4 vCPUs (AMD EPYC).", "Our DFT code, HSE06 single point with band energies (6 atoms, 4×4×4 k-mesh, bands at 1 k-point): 13 s on 16 vCPUs (AMD EPYC).", "Our DFT code, r²SCAN single point with band energies (6 atoms, 6×6×6 k-mesh, bands at 4 k-points): 6 s on 4 vCPUs (AMD EPYC).", "Our DFT code, r²SCAN DFPT Γ-point phonons, permittivity and Born charges with their ground state (6 atoms, 4×4×4 k-mesh, further k-points of its own for the field's response): 20 s on 4 vCPUs (AMD EPYC).", "pydefect, finite-size charge corrections, 52 runs: 2 to 3 s each on 4 vCPUs (AMD EPYC), summing to 1.9 min.", "Its runs, timed or not, include those on the perfect crystal, and any on an element, but not those behind its hull of competing phases."]}}